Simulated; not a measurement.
{"reaction": "[Y(OtBu)3]2 → 2 Y(OtBu)3", "what": "Splitting the dimer of tris(tert-butoxo)yttrium, in the gas", "ligands": {"OtBu": "tert-butoxo"}, "about": "Each species is calculated as one uncharged molecule in vacuum, in its lowest form found, whatever its form in a real solid, liquid or vapour. Molecules are chosen to fill series, and some have never been made.", "series": ["Splitting the dimer of M(OtBu)3, in the gas", "Splitting the dimer of YZ3, in the gas"], "method": {"program": "The DFT code, in Gaussian basis sets, with all electrons and scalar relativity (X2C).", "structures": "Shapes, conformers and spins were searched with the learned potential OrbMol-v2. The lowest few of each spin were then relaxed in PBE0-D3(BJ), which also gave the harmonic vibrations. That used x2c-TZVPPall on C and H, and the energies' basis on other atoms.", "energies": "Single points on those structures, each with a search for lower electronic states, in x2c-TZVPPall (quadruple zeta from K on) with added diffuse functions, and with no counterpoise correction. Open shells are unrestricted, and so is a singlet where that lowers it. Each species has the spin that is lowest in ωB97M-V, which is the main method. ωB97M(2) is a double hybrid.", "thermal_terms": "An ideal gas at 1 bar, of rigid rotors with PBE0-D3(BJ)'s unscaled harmonic vibrations. The entropy of modes under about 100 cm⁻¹ is damped by Grimme's formula. Only one conformer counts, so entropies and free energies of floppy molecules are rough. All the methods share these terms, and the spin–orbit shift.", "charges_and_bond_orders": "Intrinsic charges and spin populations come from the DFT code's own form of intrinsic atomic orbitals, and bond orders are Wiberg–Mayer indices in similar orbitals.", "spin_orbit_coupling": "Its shift is that of self-consistent two-component PBE0, in a triple-zeta basis with spin–orbit core potentials on heavy atoms. A light degenerate radical has its first-order lowering instead, and a free F, Cl or Br atom has its hydride's shift plus that lowering (an atom's from the DFT code's built-in PBE atom)."}, "check_against_measurements": "This reaction counts as unchecked, as the check had too few cases like it. On 20 measured enthalpies of splitting dimers (halides of Li, Na, K, Al, Ga, In, Sn and Fe, and Al2Me6), ωB97M-V is off by a mean of 5 kJ/mol (3.1%), and passes the marks that were set beforehand.", "check_of_the_search": "Of 139 random reactions that were searched again, with 2.5 times the effort and other random starts, 0 of 263 species and 2 of 32 saddles came out over 4 kJ/mol lower. The largest fall in a barrier was 41 kJ/mol (13%). The reaction enthalpies moved by a mean of 0.1 kJ/mol (0.04%). That leaves out 1 whose repeat hadn't ended.", "products_less_reactants": {"enthalpy_at_298_K_kJ_per_mol": {"ωB97M-V": 302.6, "PBE0-D3(BJ)": 294.0, "r²SCAN-D4": 291.5, "ωB97M(2)": 300.4}, "agreement": "The 4 values agree on its sign. They span 11 kJ/mol, or 4% of ωB97M-V's.", "its_parts_kJ_per_mol": {"ωB97M-V electronic energy": 307.3, "spin–orbit shift": 0.0, "PBE0-D3(BJ) zero-point energy": -4.4, "heating to 298 K": -0.3}, "PBE0-D3(BJ)_entropy_at_298_K_J_per_mol_K": 273, "ωB97M-V_Gibbs_energy_at_1_bar_kJ_per_mol": {"298 K": 221, "500 K": 163, "700 K": 106}, "D3(BJ)_dispersion's_part_of_PBE0's_value_kJ_per_mol": 61.0}, "ceilings_on_the_rate": {"method": "A rough ceiling, as no path was searched: the equilibrium constant, times the rate at which the two products would rejoin if every collision of hard spheres 5 Å across did so, and at most kT/h. A barrier to rejoining, a change of spin or the need to line up makes the real rate lower, perhaps by powers of ten. It's the forward rate alone, in the high-pressure limit, so a small molecule at a reactor's pressure can be far slower, and a surface far faster. The rates aren't checked against measurements, and an error of 10 kJ/mol changes one 8-fold at 300 °C. The methods share their entropies, whose error can be tenfold too, and isn't in the spread.", "200 °C": {"log10_of_the_rate_per_s": {"ωB97M-V": -9.7, "PBE0-D3(BJ)": -8.8, "r²SCAN-D4": -8.5, "ωB97M(2)": -9.5}, "spread_across_methods_in_powers_of_ten": 1.2, "in_ωB97M-V": {"set_by": "the products' parting", "ΔH_kJ_per_mol": 300, "log10_of_the_prefactor_of_exp(−ΔH/RT)_per_s": 23.4}}, "300 °C": {"log10_of_the_rate_per_s": {"ωB97M-V": -3.8, "PBE0-D3(BJ)": -3.1, "r²SCAN-D4": -2.8, "ωB97M(2)": -3.6}, "spread_across_methods_in_powers_of_ten": 1.0, "in_ωB97M-V": {"set_by": "the products' parting", "ΔH_kJ_per_mol": 298, "log10_of_the_prefactor_of_exp(−ΔH/RT)_per_s": 23.3}}, "400 °C": {"log10_of_the_rate_per_s": {"ωB97M-V": 0.3, "PBE0-D3(BJ)": 0.9, "r²SCAN-D4": 1.1, "ωB97M(2)": 0.4}, "spread_across_methods_in_powers_of_ten": 0.9, "in_ωB97M-V": {"set_by": "the products' parting", "ΔH_kJ_per_mol": 297, "log10_of_the_prefactor_of_exp(−ΔH/RT)_per_s": 23.3}}}, "species": [{"species": "[Y(OtBu)3]2", "name": "tris(tert-butoxo)yttrium dimer", "formula": "C24H54O6Y2", "spin": "singlet", "starts_relaxed": {"by the learned potential": 96, "by DFT, until clearly higher": 4}, "in_PBE0-D3(BJ)": {"bonds_to_the_centre": [{"ligand": "OtBu", "count": 4, "distances_Å": {"Y–O": 2.03}, "bond_order": 0.89, "relaxed_force_constant_N_per_m": 282, "ligand's_intrinsic_charge_e": -0.46}, {"ligand": "OtBu", "count": 2, "binds": "bridging", "distances_Å": {"Y–O": [2.218, 2.242]}, "sum_of_those_bonds'_orders": 0.95, "ligand's_intrinsic_charge_e": -0.4}], "angles_degrees": {"O–Y–O": [76, 111, 112, 114, 117, 119]}, "distance_between_the_centres_Å": 3.491, "bond_order_between_the_centres": 0.0, "centre's_charge_e": {"intrinsic": 1.32, "Bader": 2.24}, "dipole_moment_D": 0.35, "highest_filled_level_eV": -7.0, "orbital_gap_eV": 6.43, "zero_point_energy_kJ_per_mol": 1971.5, "entropy_at_298_K_J_per_mol_K": 1120, "strongest_harmonic_infrared_bands_[cm⁻¹,km/mol]": [[978, 289], [1052, 714], [1240, 753], [1255, 439], [3126, 727]], "atoms_Å": "Y 0.000 0.000 0.000; C -1.556 -0.479 -3.776; C -0.962 -1.565 -2.884; C -2.014 -2.629 -2.586; C 0.242 -2.203 -3.569; O -0.545 -0.994 -1.684; H -0.810 0.294 -3.970; H -1.893 -0.883 -4.734; H -2.409 -0.013 -3.280; H -1.596 -3.391 -1.925; H -2.366 -3.116 -3.498; H -2.874 -2.176 -2.086; H -0.035 -2.672 -4.516; H 0.680 -2.965 -2.921; H 1.002 -1.445 -3.771; C 1.470 3.798 0.707; C 0.141 3.411 0.065; C 0.034 4.020 -1.329; C -1.015 3.894 0.937; O 0.078 2.023 -0.037; H 2.299 3.441 0.093; H 1.554 3.342 1.695; H 1.564 4.881 0.817; H -0.907 3.722 -1.795; H 0.076 5.111 -1.296; H 0.853 3.662 -1.956; H -1.004 4.979 1.057; H -1.968 3.608 0.486; H -0.951 3.438 1.928; C -2.914 0.001 1.101; C -2.207 -0.728 2.239; C -2.414 0.020 3.548; C -2.713 -2.159 2.344; O -0.817 -0.758 1.946; H -2.774 -0.533 0.153; H -2.537 1.025 1.006; H -3.990 0.066 1.269; H -1.906 -0.494 4.369; H -2.007 1.029 3.476; H -3.473 0.087 3.803; H -3.780 -2.186 2.573; H -2.179 -2.696 3.132; H -2.547 -2.688 1.403; Y 1.011 -1.315 3.072; C 1.664 -4.438 5.656; C 1.128 -4.530 4.231; C 2.075 -5.360 3.370; C -0.260 -5.163 4.235; O 1.037 -3.248 3.692; H 0.997 -3.826 6.268; H 1.751 -5.424 6.119; H 2.650 -3.969 5.655; H 1.705 -5.401 2.343; H 2.170 -6.381 3.745; H 3.068 -4.905 3.360; H -0.239 -6.177 4.640; H -0.654 -5.205 3.218; H -0.941 -4.564 4.844; C 2.043 0.747 6.625; C 1.861 1.225 5.188; C 3.161 1.833 4.670; C 0.742 2.260 5.118; O 1.522 0.139 4.385; H 2.829 -0.010 6.669; H 1.117 0.297 6.988; H 2.314 1.569 7.291; H 3.036 2.154 3.633; H 3.467 2.698 5.263; H 3.962 1.091 4.708; H 0.966 3.139 5.726; H 0.597 2.583 4.084; H -0.193 1.823 5.474; C 3.893 -1.479 1.927; C 3.152 -1.010 0.679; C 3.705 0.329 0.214; C 3.259 -2.055 -0.422; O 1.782 -0.846 1.017; H 3.498 -2.442 2.273; H 3.808 -0.735 2.728; H 4.957 -1.624 1.735; H 3.174 0.677 -0.676; H 3.584 1.081 0.996; H 4.765 0.254 -0.038; H 4.299 -2.214 -0.716; H 2.699 -1.739 -1.305; H 2.845 -3.006 -0.082"}}, {"species": "Y(OtBu)3", "name": "tris(tert-butoxo)yttrium", "formula": "C12H27O3Y", "spin": "singlet", "starts_relaxed": {"by the learned potential": 48, "by DFT, until clearly higher": 2}, "in_PBE0-D3(BJ)": {"bonds_to_the_centre": [{"ligand": "OtBu", "count": 3, "distances_Å": {"Y–O": 2.025}, "bond_order": 0.89, "relaxed_force_constant_N_per_m": 291, "ligand's_intrinsic_charge_e": -0.47}], "angles_degrees": {"O–Y–O": [120]}, "centre's_charge_e": {"intrinsic": 1.4, "Bader": 2.24}, "dipole_moment_D": 0.1, "highest_filled_level_eV": -7.08, "orbital_gap_eV": 5.69, "zero_point_energy_kJ_per_mol": 983.6, "entropy_at_298_K_J_per_mol_K": 696, "strongest_harmonic_infrared_bands_[cm⁻¹,km/mol]": [[1048, 858], [1235, 830], [3041, 206], [3124, 289], [3129, 265]], "atoms_Å": "Y 0.000 0.000 0.000; C 1.341 1.632 3.609; C 1.727 0.319 2.937; C 1.372 -0.854 3.846; C 3.220 0.308 2.627; O 1.012 0.196 1.743; H 1.874 1.771 4.552; H 0.269 1.648 3.812; H 1.581 2.473 2.954; H 1.635 -1.796 3.361; H 1.904 -0.798 4.798; H 0.299 -0.859 4.049; H 3.492 -0.625 2.128; H 3.819 0.401 3.535; H 3.470 1.136 1.961; C 0.738 -0.630 -4.062; C 1.709 -0.232 -2.955; C 2.339 1.120 -3.273; C 2.797 -1.290 -2.806; O 1.009 -0.130 -1.750; H 1.244 -0.720 -5.025; H -0.051 0.119 -4.154; H 0.273 -1.589 -3.825; H 3.019 1.414 -2.471; H 1.562 1.883 -3.364; H 2.901 1.089 -4.209; H 3.477 -1.015 -1.997; H 3.377 -1.400 -3.724; H 2.349 -2.257 -2.565; C -4.002 1.111 -0.425; C -3.413 -0.228 0.007; C -3.890 -0.578 1.413; C -3.827 -1.320 -0.974; O -2.021 -0.127 0.010; H -3.647 1.370 -1.425; H -5.094 1.080 -0.445; H -3.693 1.897 0.267; H -3.455 -1.529 1.730; H -4.977 -0.665 1.457; H -3.575 0.193 2.118; H -3.396 -2.277 -0.673; H -4.913 -1.430 -1.016; H -3.465 -1.080 -1.976"}}], "notes_on_the_results": {"remarks": ["The dimer is bridged by 2 OtBu."]}, "run_times": ["search over shapes, conformers and spins, with the learned potential OrbMol-v2, 2 runs (43 to 86 atoms): 350 to 4,411 s each on 4 vCPUs (AMD EPYC).", "PBE0-D3(BJ) relaxations and vibrations, in the DFT code (86 atoms): 262 s on one H200.", "single points in four functionals, with PBE0's charges and bond orders, in the DFT code (86 atoms): 69 s on one H200.", "PBE0-D3(BJ) relaxations and vibrations, in the DFT code (43 atoms): 924 s on 16 vCPUs (AMD EPYC).", "single points in four functionals, with PBE0's charges and bond orders, in the DFT code (43 atoms): 429 s on 16 vCPUs (AMD EPYC).", "PBE0 single points without and with spin–orbit coupling, in the DFT code (86 atoms): 73 s on 32 vCPUs (Intel Xeon).", "PBE0 single points without and with spin–orbit coupling, in the DFT code (43 atoms): 46 s on 16 vCPUs (AMD EPYC)."]}